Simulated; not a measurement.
{"formula": "MgHgO2", "space_group": "R-3m", "property": "point defect", "of": {"defect": "Hg vacancy"}, "method": {"name": "HSE06 supercell at one k-point, with the atoms held where r²SCAN left them after a search in PBEsol, and corrected for its size", "program": "VASP 6.6.1, with our DFT code for the band gap and the permittivities, and pydefect 0.10.1 for the correction", "known_error": "This sort of defect wasn't checked systematically, but donors' levels deeper than 0.1 eV were 0.3 eV from measured ones on average, and anion vacancies' 0.5 eV."}, "notes": ["Charges from +2 to −2 were calculated, in a supercell of 64 atoms whose images lie 9.5 Å apart. There, at one mean-value k-point, away from Γ, VASP relaxed 23 defect structures with PBEsol, and then, with r²SCAN, the best at each charge that the defect held. A relaxation stops, often at its first step in the second functional, once it is predicted to gain under 4 meV more in the first or 8 meV in the second, and that gain is counted. One that runs out of steps may have up to 50 meV left. The size correction (after Kumagai and Oba) uses a static permittivity of 7.3 to 9.9 by axis.", "The remaining notes are on the crystal's structure and ground state.", "The gap in r²SCAN is typically 20 to 30% too narrow, by our tests.", "With spin–orbit coupling a gap in r²SCAN is usually too narrow, so it needn't be nearer the real one than the gap without."], "caution": "Some of these results are doubtful; see the notes after them.", "structure": {"cell": {"a": 3.199, "c": 18.042}, "sites": [["Mg", "3a", 0, 0, 0], ["Hg", "3b", 0, 0, 0.5], ["O", "6c", 0, 0, 0.3905]], "relaxed_in": "r²SCAN", "starting_structure": "a calculated one, made by putting other elements into a structure from the Materials Project or the Crystallography Open Database and relaxing it with the learned potential PET-OMat"}, "values": {"stable_charges": null, "transition_levels": null}, "ground_state": {"method": "r²SCAN", "program": "our DFT code", "energy_above_hull_meV_per_atom": 0, "magnetic_order": "none"}, "notes_on_the_results": {"notes": ["VASP then ran HSE06 on five of the defect's structures and on the perfect cell, with the atoms held. Those are the states that were stable in r²SCAN or might become so, and the hybrid hasn't tested any other charge. The valence-band top is the perfect cell's highest level, moved by r²SCAN's step from its k-point to the true top, and the gap of 3.2 eV is HSE06's by our DFT code. These values leave out spin–orbit coupling, which narrows the ground state's gap by 0.13 eV.", "Its levels in HSE06 aren't settled, since not every run finished soundly.", "Counting from the valence-band top, the study from r²SCAN's energies, in the same gap, has (+2/+1) at 0.35 eV; (+1/0) at 1.81 eV; (0/−1) at 2.42 eV; (−1/−2) at 2.55 eV.", "These further numbers aren't settled. By HSE06's own states, at +2, +1, 0 and −2, (+2/+1) lies 0.03 eV above the valence-band top, (+1/0) lies 1.24 eV below the conduction-band bottom and (0/−2) lies 0.53 eV below the conduction-band bottom."]}, "run_times": {"this_property": ["Our DFT code, r²SCAN single point (4 atoms, 196 k-points): 3 s on 4 vCPUs (AMD EPYC 9R45).", "Our DFT code, HSE06 single point with band energies (4 atoms, 196 k-points, bands at 3 k-points): 15 s on 16 vCPUs (Intel Xeon).", "Our DFT code, r²SCAN single point with band energies (4 atoms, 432 k-points, bands at 4 k-points): 4 s on 4 vCPUs (Intel Xeon 6975P-C).", "Our DFT code, r²SCAN DFPT Γ-point phonons, permittivity and Born charges with their ground state (4 atoms, 338 k-points, further k-points of its own for the field's response): 25 s on 4 vCPUs (Intel Xeon 6975P-C).", "pydefect, finite-size charge corrections, 24 runs: 2 to 4 s each on 4 vCPUs (AMD EPYC), summing to 61 s.", "Its runs, timed or not, include those on the perfect crystal, and the semilocal search for the defect's structures."]}}